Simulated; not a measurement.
{"formula": "Ba2ZnMoO6", "space_group": "Fm-3m", "property": "surface energy and band edges", "of": {"face": "(1 1 1)", "termination": "half a plane of Zn, with BaO3 at 1.21 Å beneath it as cut"}, "method": {"name": "r²SCAN on a slab, with HSE06 for the band edges that are marked so", "program": "dft", "known_error": "In our tests on ten faces, ionisation energies were on average 0.4 eV off in HSE06 and 0.8 in r²SCAN, and up to 1.1 and 1.7 too low (MgO), and seven faces' affinities 0.3 and 0.4 eV off on average, and up to 0.9 and 1.2; the surface energy is untested."}, "notes": ["The band edges are the crystal's own, and leave out the face's states in the gap.", "The cut leaves half of one plane on each side, and a face that ends in a whole plane can have very different values.", "The cut breaks 21.1 Ba–O (2.87 Å) and 10.5 Zn–O (2.13 Å) bonds per nm², for the two new faces together.", "The slab is bare and stoichiometric. A learned potential (PET-OMat) chose its cut and starting positions, from which r²SCAN relaxed it, with its middle held. A reconstruction may have been missed.", "The remaining notes are on the crystal's structure and ground state.", "The gap in r²SCAN is typically 20 to 30% too narrow, by our tests."], "values": {"surface_energy_J_per_m2": 0.94, "ionisation_energy_eV": 4.79, "electron_affinity_eV": 2.22, "ionisation_energy_hse06_eV": 5.5, "electron_affinity_hse06_eV": 1.87, "gap_at_face_eV": 2.35, "filled_surface_states_above_valence_top_eV": 0.22, "tensile_surface_stress_averaged_over_directions_N_per_m": -0.7, "outer_atoms_move_out_from_slab_middle_A": {"Zn": -0.6}}, "structure": {"cell": {"a": 8.111}, "sites": [["Ba", "8c", 0.25, 0.25, 0.25], ["Zn", "4a", 0, 0, 0], ["Mo", "4b", 0.5, 0.5, 0.5], ["O", "24e", 0.2626, 0, 0]], "relaxed_in": "r²SCAN", "starting_structure": "a calculated one from the Materials Cloud three-dimensional crystals database, as copied in the data set Massive Atomic Diversity", "slab": {"atoms": 100, "thickness_A": 23.4, "surface_cell": {"a": 5.74, "b": 9.93, "gamma": 90.0}}}, "ground_state": {"method": "r²SCAN", "program": "dft", "energy_above_hull_meV_per_atom": 0, "magnetic_order": "none"}, "run_times": {"this_property": ["The learned potential PET-OMat, first guess at the structure, which DFT may not use (10 atoms): 7 s on 4 vCPUs (AMD EPYC).", "The learned potential PET-OMat, screening and relaxations of candidate slabs, 3 runs (at most 128 atoms): from 60 s (1 face) to 6.8 min (7 faces) on 16 vCPUs, summing to 9.1 min.", "r²SCAN relaxation in a fixed cell, 8 runs (cell with vacuum): from 13 s (30 atoms, 9 k-points, 5 steps) to 67 s (100 atoms, 6 k-points, 8 steps) on 16 vCPUs (AMD EPYC), summing to 4.8 min.", "r²SCAN single point, 11 runs: from 8 s (10 atoms, 108 k-points) to 52 s (60 atoms, 4 k-points, cell with vacuum) on 4 vCPUs (AMD EPYC), summing to 4.9 min.", "r²SCAN single point, 6 runs (cell with vacuum): from 16 s (60 atoms, 6 k-points) to 45 s (100 atoms, 12 k-points) on 16 vCPUs (AMD EPYC), summing to 2.9 min.", "r²SCAN single point with band energies, 4 runs (cell with vacuum): from 34 s (50 atoms, 16 k-points, bands at 17 k-points) to 2.1 min (100 atoms, 12 k-points, bands at 18 k-points) on 16 vCPUs (AMD EPYC), summing to 4.9 min.", "r²SCAN single point with band energies (10 atoms, 4×4×4 k-mesh, bands at 1 k-point): 5 s on 4 vCPUs (AMD EPYC).", "HSE06 single point with band energies (10 atoms, 4×4×4 k-mesh, bands at 2 k-points): 12 s on 16 vCPUs (Intel Xeon).", "HSE06 single point, 4 runs (cell with vacuum): from 1.9 min (30 atoms, 9 k-points) to 20 min (60 atoms, 6 k-points) on 16 vCPUs (AMD EPYC), summing to 44 min.", "Together these used 18 vCPU-hours.", "These runs were for 4 cuts of its faces together."]}}